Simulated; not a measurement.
{"formula": "Ag2PtF6", "space_group": "R-3", "property": "surface energy and band edges", "of": {"face": "(0 0 0 1)", "termination": "3 F, with Ag at 0.51 Å beneath it as cut"}, "method": {"name": "r²SCAN+rVV10 on a slab, with HSE06 for the band edges that are marked so", "program": "dft", "known_error": "In our tests on ten faces, ionisation energies were on average 0.4 eV off in HSE06 and 0.8 in r²SCAN, and up to 1.1 and 1.7 too low (MgO), and seven faces' affinities 0.3 and 0.4 eV off on average, and up to 0.9 and 1.2; the surface energy is untested."}, "notes": ["Layers, chains or molecules can stay where the learned potential left them, with forces under the limit, so the outer atoms' moves are unsure.", "The cut breaks only long contacts, 18.9 Ag–F (2.86 Å) per nm², for the two new faces together.", "The slab is bare and stoichiometric. A learned potential (PET-OMat) chose its cut and starting positions, from which r²SCAN+rVV10 relaxed it, with its middle held. A reconstruction may have been missed.", "The values leave out spin–orbit coupling.", "The remaining notes are on the crystal's structure and ground state.", "r²SCAN+rVV10 puts Cu's and Ag's filled d levels too high, so such a compound's gap is typically 1 to 2 eV too narrow, and can close."], "caution": "The crystal's structure or ground state is in some doubt; see the notes after the results.", "values": {"surface_energy_J_per_m2": 0.23, "ionisation_energy_eV": 7.64, "electron_affinity_eV": 5.07, "ionisation_energy_hse06_eV": 8.75, "electron_affinity_hse06_eV": 4.55, "gap_at_face_eV": 2.57, "tensile_surface_stress_averaged_over_directions_N_per_m": 0.0, "outer_atoms_move_out_from_slab_middle_A": {"F": 0.01}}, "structure": {"cell": {"a": 6.052, "c": 11.534}, "sites": [["Ag", "6c", 0, 0, 0.2899], ["Pt", "3a", 0, 0, 0], ["F", "18f", 0.0412, 0.2926, 0.0879]], "relaxed_in": "r²SCAN+rVV10", "starting_structure": "a calculated one, made by putting other elements into a structure from the Materials Project or the Crystallography Open Database and relaxing it with the learned potential PET-OMat", "slab": {"atoms": 45, "thickness_A": 19.2, "surface_cell": {"a": 6.05, "b": 6.05, "gamma": 120.0}}}, "ground_state": {"method": "r²SCAN+rVV10", "program": "dft", "energy_above_hull_meV_per_atom": 0, "magnetic_order": "none"}, "notes_on_the_results": {"notes": ["The remaining notes are on the crystal's structure and ground state.", "The crystal's relaxation moved far from the starting structure."]}, "run_times": {"this_property": ["The learned potential PET-OMat, first guess at the structure, which DFT may not use (9 atoms): 10 s on 4 vCPUs (Intel Xeon).", "The learned potential PET-OMat, screening and relaxations of candidate slabs, 3 runs (at most 128 atoms): from 1.7 min (1 face) to 6.5 min (14 faces) on 16 vCPUs (AMD EPYC), summing to 10 min.", "r²SCAN+rVV10 relaxation in a fixed cell, 6 runs (cell with vacuum): from 10 s (27 atoms, 9 k-points, 6 steps) to 50 s (45 atoms, 16 k-points, 4 steps) on 16 vCPUs (AMD EPYC), summing to 2.8 min.", "r²SCAN+rVV10 single point, 7 runs: from 7 s (27 atoms, 4 k-points, cell with vacuum) to 17 s (27 atoms, 16 k-points, cell with vacuum) on 4 vCPUs (AMD EPYC), summing to 78 s.", "r²SCAN+rVV10 single point, 5 runs (16 k-points, cell with vacuum): from 10 s (27 atoms) to 24 s (45 atoms) on 16 vCPUs (AMD EPYC), summing to 89 s.", "r²SCAN+rVV10 single point with band energies, 3 runs (45 atoms, 16 k-points, cell with vacuum): from 21 s (bands at 8 k-points) to 49 s (bands at 29 k-points) on 16 vCPUs (AMD EPYC), summing to 1.9 min.", "r²SCAN+rVV10 single point with band energies, 2 runs (9 atoms, bands at 1 k-point): 5 s (4×4×4 k-mesh) and 6 s (80 k-points) on 4 vCPUs (AMD EPYC).", "HSE06 single point with band energies (9 atoms, 80 k-points, bands at 1 k-point): 19 s on 16 vCPUs (AMD EPYC).", "HSE06 single point, 3 runs (27 atoms, cell with vacuum): from 19 s (4 k-points) to 37 s (6 k-points) on 16 vCPUs (AMD EPYC), summing to 93 s.", "Together these used 4.9 vCPU-hours.", "These runs were for 3 cuts of its faces together."]}}